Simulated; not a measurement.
{"formula": "Cu2In2O5", "space_group": "P2/c", "property": "Bader charges", "method": {"name": "r²SCAN+U (U = 3 eV on Cu), with Bader's analysis of the density", "program": "our DFT code", "known_error": "In our tests on over 100 crystals, our DFT code's and VASP's mean charges of an element differed by 0.01 e in the median, and by about 0.3 e at most, in perchlorates, where our DFT code's match a calculation with all the electrons."}, "notes": ["A Bader charge is not an oxidation state: in a salt it's usually smaller, and in an alloy it also counts how the atoms share the space.", "Our own script averages the atoms' charges, and gives any maximum of the density on a bond between two like atoms of a non-metal or metalloid to those atoms.", "The remaining notes are on the crystal's structure and ground state.", "In our tests on ten oxides and oxychlorides of divalent Cu, the gap in r²SCAN with a U missed measured ones by 0.4 eV on average, and was from 1.0 too narrow to 0.4 too wide.", "r²SCAN+U can choose the wrong magnetic order, or give one to a crystal that really has none."], "structure": {"cell": {"a": 13.394, "b": 3.294, "c": 10.575, "beta": 113.22}, "sites": [["Cu", "4g", 0.0527, 0.0923, 0.4104], ["Cu", "4g", 0.4471, 0.4137, 0.3576], ["In", "4g", 0.1651, 0.4585, 0.7458], ["In", "4g", 0.3353, 0.0355, 0.5808], ["O", "2e", 0, 0.451, 0.25], ["O", "2f", 0.5, 0.0562, 0.25], ["O", "4g", 0.0975, 0.0397, 0.1027], ["O", "4g", 0.1938, 0.0414, 0.3939], ["O", "4g", 0.3063, 0.4771, 0.2003], ["O", "4g", 0.4025, 0.4578, 0.0051]], "relaxed_in": "r²SCAN+U (U = 3 eV on Cu)", "starting_structure": "a calculated one from the Alexandria database"}, "values": {"mean_charges_e": {"Cu": 1.15, "In": 1.97, "O": -1.25}, "mean_basin_volumes_Å3": {"Cu": 10.6, "In": 11.8, "O": 12.5}}, "ground_state": {"method": "r²SCAN+U", "program": "our DFT code", "energy_above_hull_meV_per_atom": 10, "magnetic_order": "ferrimagnetic"}, "notes_on_the_results": {"notes": ["The remaining notes are on the crystal's structure and ground state.", "Its opposed Cu moments are equal, as in an antiferromagnet, and it counts as ferrimagnetic only because no symmetry relates their sites."]}, "run_times": {"this_property": ["Our DFT code, r²SCAN+U single point with Bader charges (36 atoms, 96 k-points, spin-polarised): 1.7 min on 16 vCPUs (AMD EPYC)."]}}